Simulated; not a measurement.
{"material": "amorphous SiO₂/largely crystalline HfO₂ with an oxide layer of 75% Be and 25% Th", "family": "dipole layers between amorphous silica and largely crystalline hafnia", "design": {"dopant": "Be", "codopant": "Th", "share": 25}, "added_cations_1e14_per_cm2": {"Be": 5.44, "Th": 1.81}, "method": "Learned potentials made this structure. NEP89 quenched the two films, and PET-MAD relaxed them, and then, with every mass set to 25 u, melted the middle of the stack at 5000 K, held it at 3200 K for 4.5 ps, cooled it to 1400 K in 9 ps and then to 100 K, and relaxed it. r²SCAN at 500 eV (PAW, Γ point, dipole correction) then relaxed it for up to 12 steps, towards 0.12 eV/Å. Atoms tagged 0 stayed where the potentials put them, and those tagged 2 moved as one body. The undoped stacks' and crystalline oxides' values were calculated beforehand in the DFT code, with the same PAW files. A threshold shift is the vacuum step of a blank, which is the same stack with a layer of HfO₂, less this stack's.", "check_against_measurements": "This method missed its check: for six elements, differences between mean shifts were 0.32 V off, where 0.25 was allowed and predicting no change gives 0.44. That supports a large change's direction, and not its size. The other quantities are unchecked. No measured shift was compared for Be. No measured shift was compared for Th.", "limits": "There is no silicon channel, gate metal or fixed charge, and the layer was put at the interface by hand. The potentials have no explicit long-range electrostatics. PET-MAD's energies favour large dipoles more than r²SCAN's do, so it probably exaggerates differences between layers. The slab's free faces can set its gap. The melt's height is fixed by an assumed volume for each oxide, which the added thickness mostly repeats.", "note": "This is one small glass. Its step scatters from glass to glass by 0.6 to 1.2 V, depending on the layer, so only the mean of many is a prediction. A state's shares are as the DFT code divides it among the atoms, and another division would give other shares.", "zero_of_the_shifts": "The blank only adds HfO₂ to HfO₂, which should shift nothing, yet its vacuum step lies 0.26 ± 0.05 V from that of the stack with no layer, for an unknown cause. So the zero of these shifts is unsure by about that much, and those from the blank were mostly more negative than the measured ones. This layer's mean shift is negative from the blank and positive from the stack with no layer, so the calculation doesn't show which way it moves a threshold.", "threshold_shift_of_all_cells_V": {"mean": -0.109, "standard_error": 0.065, "cells": 127, "mean_from_the_stack_with_no_layer": 0.157}, "r2SCAN": {"vacuum_step_hafnia_less_silica_eV": -1.345, "slab_gap_eV": 4.246, "highest_filled_state_shares": {"Si": 0.0, "O": 0.94, "Hf": 0.04, "Be": 0.0, "Th": 0.02}, "lowest_empty_state_shares": {"Si": 0.0, "O": 0.4, "Hf": 0.6, "Be": 0.0, "Th": 0.01}, "threshold_shift_V": -0.568, "largest_force_left_eV_per_angstrom": 0.092, "dopants": {"Be": {"effective_coordination_number": 3.06, "oxygen_bond_angstrom": 1.565, "share_of_its_oxygens_on_Si": 0.47, "share_of_its_oxygens_on_Hf": 0.4}, "Th": {"effective_coordination_number": 5.75, "oxygen_bond_angstrom": 2.342, "share_of_its_oxygens_on_Si": 0.43, "share_of_its_oxygens_on_Hf": 0.71}}, "Si_O_Si_bridges": 42, "oxygens_on_one_Si": 12, "O_O_bonds": 0}, "structure_from_the_learned_potentials": {"cell_angstrom": [10.5, 10.5, 28.0], "elements": "Si Si O O O O Si Si O Si Si Si O O Si O O O O O Si Si Si O Si Si O O Si Si O Si O O O O O Si Si O O O O O O O O O O O Si O Si O O O Si O O O Si O O O O O O O O Si Si O O O O O O O O Hf Hf O Hf Hf O O Hf O O Hf Hf O O O Hf O O O O O O O Hf O O Hf Hf Hf Hf O O Hf Hf O O O Hf Hf O O O O O O Hf O O Hf Hf O O O O Hf O O Hf O O O Hf O Hf O O Be O Th O O Be O Be Be O Be O O Be Th O O", "tags": "010100010111011111010101011000001110111100011011101101011010000110011010122222112222222112211212121211111112222112212221112122121212211111221111111111111111111111", "positions_angstrom": [[0.085, 1.847, 6.173], [1.084, 8.225, 9.212], [5.733, 1.923, 8.836], [1.48, 2.904, 11.412], [9.48, 2.924, 5.542], [9.494, 8.159, 6.113], [8.336, 3.964, 6.169], [2.38, 9.996, 11.509], [6.788, 7.422, 5.884], [3.052, 2.524, 11.203], [6.994, 1.79, 9.886], [4.663, 2.726, 13.895], [6.843, 3.628, 5.594], [3.306, 6.547, 11.292], [4.344, 7.756, 11.151], [3.981, 3.018, 12.438], [5.729, 7.398, 11.89], [9.406, 10.485, 11.809], [8.656, 5.58, 6.065], [5.902, 2.129, 16.435], [0.212, 9.227, 6.464], [0.368, 3.993, 11.04], [4.4, 2.756, 8.441], [9.551, 3.995, 12.085], [8.275, 7.118, 6.545], [8.699, 7.228, 9.681], [1.59, 9.258, 10.333], [4.267, 8.167, 5.102], [3.259, 9.254, 5.852], [3.869, 7.798, 8.22], [1.657, 8.867, 5.741], [5.261, 3.991, 5.855], [7.353, 4.421, 16.701], [8.319, 5.766, 10.328], [0.488, 8.19, 16.878], [4.216, 2.88, 5.23], [3.672, 9.065, 11.871], [6.774, 3.294, 15.671], [6.415, 7.989, 13.215], [3.62, 3.163, 9.81], [1.594, 2.156, 5.624], [10.28, 0.24, 5.977], [2.362, 7.375, 8.648], [4.705, 8.001, 9.588], [1.416, 10.088, 12.839], [8.092, 7.309, 8.165], [8.414, 1.518, 9.15], [3.008, 0.915, 11.081], [7.271, 3.231, 10.652], [3.715, 9.208, 7.423], [8.002, 4.519, 11.342], [8.108, 8.506, 10.506], [5.203, 6.975, 5.781], [5.323, 8.63, 14.197], [8.313, 3.641, 7.75], [6.903, 0.46, 10.816], [8.002, 9.869, 11.41], [0.012, 2.103, 7.775], [10.32, 7.321, 9.65], [4.516, 6.73, 7.221], [3.172, 1.799, 5.901], [5.078, 5.465, 5.156], [3.427, 1.845, 7.512], [1.229, 7.485, 12.723], [10.069, 3.672, 9.698], [3.462, 0.288, 5.345], [4.916, 3.97, 7.468], [10.294, 3.802, 17.063], [3.515, 2.756, 15.091], [9.313, 2.744, 8.643], [1.951, 6.205, 12.122], [0.502, 9.185, 8.083], [1.218, 6.156, 15.71], [4.216, 4.224, 21.085], [1.739, 2.468, 22.843], [4.548, 5.974, 22.897], [9.798, 2.466, 22.898], [1.74, 5.971, 22.844], [2.291, 5.093, 13.219], [2.27, 4.557, 15.075], [3.106, 9.47, 21.37], [6.988, 9.472, 22.842], [5.693, 7.72, 22.472], [0.442, 4.216, 22.473], [4.216, 0.722, 21.086], [1.688, 7.721, 20.884], [0.441, 7.717, 22.471], [5.812, 3.779, 14.449], [8.099, 5.875, 19.206], [0.444, 0.717, 22.473], [8.356, 9.469, 21.37], [9.1, 5.184, 14.459], [4.915, 0.974, 18.435], [9.468, 0.718, 21.085], [3.883, 2.382, 17.301], [6.938, 7.717, 20.884], [8.031, 2.408, 15.099], [1.739, 9.469, 22.843], [3.018, 7.75, 17.298], [6.99, 5.972, 22.844], [9.856, 0.506, 14.424], [0.292, 9.458, 19.085], [6.825, 4.337, 18.711], [5.759, 9.144, 18.412], [4.929, 3.953, 18.184], [1.498, 7.708, 18.776], [1.138, 4.055, 18.78], [3.105, 5.973, 21.37], [5.691, 0.72, 22.472], [4.548, 9.47, 22.897], [6.986, 2.469, 22.842], [3.979, 9.71, 17.714], [9.53, 9.496, 17.538], [9.799, 5.967, 22.895], [1.688, 4.22, 20.887], [8.313, 7.83, 17.176], [8.355, 2.467, 21.371], [8.356, 5.968, 21.37], [4.546, 2.473, 22.898], [8.175, 9.535, 19.238], [7.811, 0.15, 16.941], [0.34, 6.008, 18.615], [9.466, 4.216, 21.086], [7.614, 2.49, 19.069], [3.106, 2.472, 21.37], [6.938, 0.719, 20.886], [0.183, 2.427, 19.287], [5.691, 4.221, 22.473], [9.944, 2.044, 15.659], [6.936, 4.221, 20.887], [7.431, 7.143, 14.082], [1.688, 0.722, 20.885], [9.467, 7.719, 21.083], [7.084, 7.688, 18.757], [2.503, 4.045, 17.216], [2.813, 5.997, 19.245], [6.851, 0.648, 18.695], [2.757, 2.475, 19.193], [4.217, 7.722, 21.083], [9.798, 9.467, 22.897], [1.284, 0.852, 18.853], [0.454, 3.322, 14.46], [3.96, 5.733, 17.563], [2.788, 9.455, 19.305], [7.228, 5.015, 12.593], [1.832, 7.659, 15.974], [4.587, 10.097, 15.853], [9.613, 5.901, 16.595], [0.992, 5.45, 11.033], [7.247, 9.395, 12.824], [9.889, 4.16, 13.69], [3.888, 5.586, 15.634], [7.862, 5.754, 13.736], [10.332, 0.081, 13.02], [2.523, 8.54, 14.838], [1.707, 8.643, 13.549], [5.753, 6.321, 18.217], [5.427, 1.317, 13.719], [3.995, 9.014, 14.861], [6.662, 0.117, 14.957], [10.442, 0.777, 17.175], [2.613, 0.756, 17.273]]}, "structure_after_r2SCAN": {"cell_angstrom": [10.5, 10.5, 28.0], "elements": "Si Si O O O O Si Si O Si Si Si O O Si O O O O O Si Si Si O Si Si O O Si Si O Si O O O O O Si Si O O O O O O O O O O O Si O Si O O O Si O O O Si O O O O O O O O Si Si O O O O O O O O Hf Hf O Hf Hf O O Hf O O Hf Hf O O O Hf O O O O O O O Hf O O Hf Hf Hf Hf O O Hf Hf O O O Hf Hf O O O O O O Hf O O Hf Hf O O O O Hf O O Hf O O O Hf O Hf O O Be O Th O O Be O Be Be O Be O O Be Th O O", "tags": "010100010111011111010101011000001110111100011011101101011010000110011010122222112222222112211212121211111112222112212221112122121212211111221111111111111111111111", "positions_angstrom": [[0.085, 1.847, 6.173], [1.079, 8.226, 9.215], [5.733, 1.923, 8.836], [1.423, 2.885, 11.407], [9.48, 2.924, 5.542], [9.494, 8.159, 6.113], [8.336, 3.964, 6.169], [2.364, 9.979, 11.526], [6.788, 7.422, 5.884], [3.002, 2.519, 11.207], [6.996, 1.779, 9.883], [4.438, 2.69, 13.959], [6.843, 3.628, 5.594], [3.284, 6.51, 11.33], [4.313, 7.724, 11.15], [3.864, 3.047, 12.477], [5.699, 7.355, 11.879], [9.344, 10.43, 11.909], [8.656, 5.58, 6.065], [5.562, 2.026, 16.52], [0.212, 9.227, 6.464], [0.323, 3.993, 11.054], [4.4, 2.756, 8.441], [9.5, 4.035, 12.101], [8.275, 7.118, 6.545], [8.681, 7.249, 9.691], [1.582, 9.266, 10.33], [4.267, 8.167, 5.102], [3.259, 9.254, 5.852], [3.869, 7.798, 8.22], [1.657, 8.867, 5.741], [5.261, 3.991, 5.855], [7.05, 4.277, 16.847], [8.295, 5.797, 10.354], [0.109, 8.088, 16.955], [4.216, 2.88, 5.23], [3.656, 9.042, 11.86], [6.519, 3.152, 15.8], [6.294, 7.938, 13.245], [3.613, 3.141, 9.821], [1.594, 2.156, 5.624], [10.28, 0.24, 5.977], [2.362, 7.375, 8.648], [4.693, 7.982, 9.595], [1.394, 10.048, 12.858], [8.092, 7.309, 8.165], [8.415, 1.506, 9.142], [2.977, 0.91, 11.115], [7.274, 3.233, 10.613], [3.715, 9.208, 7.423], [7.948, 4.534, 11.326], [8.068, 8.513, 10.526], [5.203, 6.975, 5.781], [5.12, 8.519, 14.186], [8.313, 3.641, 7.75], [6.901, 0.478, 10.862], [7.939, 9.841, 11.48], [0.012, 2.103, 7.775], [10.304, 7.338, 9.662], [4.516, 6.73, 7.221], [3.172, 1.799, 5.901], [5.078, 5.465, 5.156], [3.427, 1.845, 7.512], [1.162, 7.475, 12.669], [10.035, 3.677, 9.709], [3.462, 0.288, 5.345], [4.916, 3.97, 7.468], [9.995, 3.701, 17.123], [3.27, 2.74, 15.132], [9.313, 2.744, 8.643], [1.903, 6.185, 12.122], [0.502, 9.185, 8.083], [0.902, 6.08, 15.754], [3.723, 4.082, 21.202], [1.246, 2.326, 22.96], [4.055, 5.831, 23.014], [9.305, 2.324, 23.015], [1.247, 5.829, 22.961], [2.161, 5.096, 13.268], [2.023, 4.525, 15.113], [2.612, 9.328, 21.487], [6.495, 9.33, 22.959], [5.2, 7.577, 22.589], [-0.051, 4.074, 22.59], [3.723, 0.579, 21.203], [1.195, 7.579, 21.002], [-0.052, 7.575, 22.588], [5.645, 3.674, 14.525], [7.67, 5.744, 19.352], [-0.049, 0.575, 22.59], [7.863, 9.327, 21.487], [8.803, 5.003, 14.524], [4.513, 0.856, 18.507], [8.975, 0.576, 21.202], [3.519, 2.282, 17.372], [6.446, 7.575, 21.002], [7.775, 2.223, 15.282], [1.246, 9.327, 22.96], [2.616, 7.624, 17.416], [6.497, 5.83, 22.962], [9.887, 0.525, 14.454], [-0.134, 9.326, 19.194], [6.43, 4.198, 18.836], [5.317, 9.014, 18.629], [4.544, 3.811, 18.307], [1.081, 7.589, 18.874], [0.763, 3.931, 18.857], [2.612, 5.831, 21.487], [5.198, 0.578, 22.59], [4.054, 9.328, 23.014], [6.493, 2.327, 22.959], [3.584, 9.592, 17.831], [9.13, 9.361, 17.648], [9.306, 5.825, 23.012], [1.195, 4.078, 21.004], [7.935, 7.672, 17.309], [7.862, 2.325, 21.488], [7.863, 5.826, 21.487], [4.052, 2.331, 23.015], [7.757, 9.392, 19.358], [7.378, -0.04, 17.059], [-0.072, 5.892, 18.667], [8.973, 4.074, 21.203], [7.192, 2.34, 19.214], [2.613, 2.33, 21.487], [6.445, 0.577, 21.003], [-0.214, 2.312, 19.362], [5.198, 4.079, 22.591], [9.739, 1.977, 15.732], [6.443, 4.079, 21.004], [7.26, 7.05, 14.134], [1.195, 0.58, 21.002], [8.974, 7.577, 21.2], [6.676, 7.552, 18.876], [2.159, 3.939, 17.272], [2.366, 5.85, 19.358], [6.431, 0.494, 18.817], [2.334, 2.357, 19.275], [3.724, 7.58, 21.2], [9.305, 9.325, 23.014], [0.877, 0.734, 18.938], [0.27, 3.299, 14.527], [3.574, 5.61, 17.701], [2.354, 9.339, 19.403], [7.087, 4.95, 12.553], [1.515, 7.564, 16.056], [4.339, 9.837, 15.99], [9.28, 5.803, 16.643], [0.983, 5.43, 11.006], [7.132, 9.346, 12.878], [9.723, 4.107, 13.729], [3.621, 5.529, 15.774], [7.628, 5.639, 13.761], [10.324, 0.066, 13.063], [2.298, 8.399, 14.913], [1.585, 8.591, 13.57], [5.358, 6.177, 18.346], [5.082, 1.22, 13.812], [3.795, 8.796, 14.954], [6.315, 0.023, 15.047], [10.03, 0.652, 17.271], [2.24, 0.65, 17.337]]}, "run_times": ["melt and quench of 2 cells with the learned potential PET-MAD, 64 runs (162 atoms): 2,350 to 7,315 s each on 4 vCPUs (AMD EPYC, Intel Xeon).", "r²SCAN relaxation, 128 runs (162 atoms): 141 to 1,270 s each on 16 vCPUs (AMD EPYC, Intel Xeon).", "HSE06 single point, 4 runs (162 atoms): 645 to 1,052 s each on 16 vCPUs (AMD EPYC, Intel Xeon)."]}